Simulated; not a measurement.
{"formula": "CaPdAgZn", "space_group": "R3m", "property": "optical response and colour of a metal", "method": {"name": "r²SCAN", "program": "dft", "known_error": "In our tests on 21 metals, its reflectance near 633 nm missed the measured one by 4 percentage points in the median, but by 19 to 28 in copper, TiN and AuAl₂, and in an earlier test by 38 in VN."}, "notes": ["The spectrum is that of independent particles, without local fields or spin–orbit coupling. The free electrons' damping isn't calculated, but taken as 0.1 eV. The transitions between bands are smeared by 0.1 eV, and their lifetimes, which would smooth peaks and dips, are left out.", "r²SCAN puts the filled d bands of Ag too high, so any transitions from them begin too low, in a true metal by some tenths of an eV.", "The lowest plasmon is taken as the first energy at which ε₁ rises through zero with an ε₂ under 2, or under 5 if that zero is sharp. The strongest peak of energy loss can lie far higher."], "structure": {"cell": {"a": 4.442, "c": 14.511}, "sites": [["Ca", "3a", 0, 0, 0], ["Pd", "3a", 0, 0, 0.2044], ["Ag", "3a", 0, 0, 0.7933], ["Zn", "3a", 0, 0, 0.5177]], "relaxed_in": "r²SCAN", "starting_structure": "a calculated one from the Alexandria database"}, "values": {"unscreened_plasma_energy_of_free_electrons_eV": 6.32, "least_unscreened_plasma_energy_over_polarisations_eV": 4.86, "polarisation_of_plasmon_and_onset": "across c", "lowest_plasmon_eV": 7.02, "interband_onset_eV": null, "reflectance_percent": {"450 nm": 45, "550 nm": 65, "633 nm": 68, "650 nm": 68}, "permittivity_at_633_nm": {"ε1": -7.5, "ε2": 4.0}, "interband_ε2": {"0.5 eV": 119, "0.75 eV": 26, "1 eV": 10, "1.25 eV": 5.4, "1.5 eV": 3.5, "2 eV": 3.6, "3 eV": 6.4, "5 eV": 4.0}, "plasmonic_quality_−ε1/ε2_at_633_nm": 1.9, "colour_CIELAB": {"L*": 84, "a*": -1, "b*": 17, "C*": 17}, "sunlight_absorbed_by_an_opaque_piece_percent": 27, "daylight_through_a_10_nm_film_percent": 51, "width_of_hyperbolic_range_eV": 0.0, "absorption_of_a_small_sphere_in_water_um2_per_um3": {"400 to 700 nm": 34, "700 to 1350 nm": 6.9}, "mean_interband_ε2_from_800_to_2500_nm": 21}, "ground_state": {"method": "r²SCAN", "program": "dft", "energy_above_hull_meV_per_atom": 85, "magnetic_order": "none"}, "notes_on_the_results": {"notes": ["A reflectance is a flat surface's at normal incidence, and the colour is that of its mirror reflection in daylight. They and ε are means over polarisations. The film is free-standing, and the sunlight is AM1.5G. The sphere is far smaller than the wavelength, and a value for a range is a mean over photon energy.", "The crystal is so anisotropic that the film is calculated from the whole tensor of ε, and not from its mean. The film's value is the daylight that passes through flat grains which are much wider than the wavelength, averaged over all their orientations, for unpolarised light that falls face on. A single crystal 10 nm thick would pass 48 to 60%, depending on its orientation. A film whose grains are far smaller than its thickness would pass 50%, by Bruggeman's effective medium. We haven't tested either model of the grains against a measured film, and grains of a size between them can give a value outside both.", "The free electrons' plasma energy is 6.32 eV (6.9 across c and 4.9 along c). The plasmon is given for light polarised across c, where the crystal conducts best. With the transitions between bands, the lowest plasmon lies at 7.02 eV, where that polarisation's ε₁ rises through zero and ε₂, with the free electrons' part, is 1.8. By axis, the lowest plasmons are: 7.02 eV across c and none under 8 eV (a zero at 1.75 eV is too damped) along c.", "Up to 8 eV, the mean ε₂ of the transitions between bands has local peaks of 160 at 0.4 eV and 6.4 at 3.0 eV. For light polarised across c, the ε₂ of the transitions between bands is already over 1 at 0.3 eV, the lowest energy that is looked at, so no onset is given. A clear window, in which it stays under 1 just above the plasmon, is looked for only where the plasmon lies under 5 eV.", "At 633 nm, by axis, ε is −13 + 3.0i across c and 3.4 + 5.9i along c. Depending on the polarisation, it reflects 89% across c and 27% along c, a contrast of 62 points.", "Between 0.5 and 5 eV, a small sphere of it in water absorbs with its most prominent peak at 1.60 eV, where its cross-section for each volume is 17 μm² per μm³ and ε is −3.2 + 3.6i for the polarisation that absorbs most. By 5 eV that cross-section has risen further, to 91. The sphere's plasmon needs ε₁ near −3.5 and a small ε₂.", "From 3.22 eV to 4.73 eV, ε₁ is negative for one polarisation and positive for another, and that is the widest of several such stretches. But to count as hyperbolic it has to be larger in size than ε₂ in both, and no such range is 0.05 eV wide. Within that stretch it comes nearest at 4.00 eV, where ε is −2.6 + 3.6i across c and 2.2 + 5.3i along c."]}, "run_times": {"this_property": ["r²SCAN single point with independent-particle optics (4 atoms, 700 k-points, 175-point k-mesh for the optics, 66 bands, k·p interpolation between the k-points): 57 s on 4 vCPUs (Intel Xeon)."]}}